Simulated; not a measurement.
{"formula": "Y6Sb2Te3Se", "space_group": "C2/m", "property": "electric field gradients and quadrupole couplings", "method": {"name": "r²SCAN+rVV10", "program": "dft", "known_error": "In our tests on 74 crystals, 83 quadrupole couplings of various elements lay typically 10% from the measured ones, and within 25% four times in five, though small ones can be far off."}, "notes": ["The gradients are for atoms at rest. Vzz is the tensor's principal value of largest size. A coupling is the size of eQVzz/h, for the isotope's tabulated quadrupole moment Q (Stone, IAEA, INDC(NDS)-0833, 2021). A site's number counts its element's sites in the structure's order.", "Spin–orbit coupling is left out, which can move the gradients at and beside Sb and Te. In our tests it moved some heavy elements' by next to nothing, and Bi's in Bi₂Se₃ by over half."], "caution": "Some of these results are doubtful; see the notes after them.", "values": {"sites": {"Y1": {"Vzz_1e21_V_per_m2": 3.04, "asymmetry": 0.2}, "Y2": {"Vzz_1e21_V_per_m2": 0.35, "asymmetry": 0.69}, "Y3": {"Vzz_1e21_V_per_m2": -3.16, "asymmetry": 0.18}, "Sb": {"Vzz_1e21_V_per_m2": -1.45, "asymmetry": 0.99, "isotope": "121Sb", "quadrupole_coupling_size_MHz": 19.0, "highest_NQR_line_MHz": 5.04}, "Te1": {"Vzz_1e21_V_per_m2": 5.2, "asymmetry": 0.89}, "Te2": {"Vzz_1e21_V_per_m2": 2.81, "asymmetry": 0.67}, "Se": {"Vzz_1e21_V_per_m2": -2.58, "asymmetry": 0.47}}}, "structure": {"cell": {"a": 18.846, "b": 4.299, "c": 8.64, "beta": 103.78}, "sites": [["Y", "4i", 0.1557, 0, 0.5834], ["Y", "4i", 0.1681, 0, 0.0761], ["Y", "4i", 0.499, 0, 0.2745], ["Sb", "4i", 0.334, 0, 0.1687], ["Te", "2a", 0, 0, 0], ["Te", "4i", 0.3307, 0, 0.665], ["Se", "2c", 0, 0, 0.5]], "relaxed_in": "r²SCAN+rVV10", "starting_structure": "a calculated one from the Alexandria database"}, "ground_state": {"method": "r²SCAN+rVV10", "program": "dft", "energy_above_hull_meV_per_atom": 23, "magnetic_order": "none"}, "notes_on_the_results": {"notes": ["By Löwdin's projections, Sb's p orbital along the axis of Vzz holds 1.33 electrons, and the two across it 1.34 each on average. These counts move charge from anions to cations, so they compare only between sites with like neighbours, and to about 0.03 electron. In our tests an imbalance of under 0.2 electron followed the gradient poorly.", "At Y1, Y2, Y3, Te1, Te2 and Se, a coarser mesh of k-points may change the gradient by up to a quarter, or by 0.04 × 10²¹ V/m² where it is small.", "Where the asymmetry is near 1, Vzz's sign and axis say little."]}, "run_times": {"this_property": ["r²SCAN+rVV10 single point with electric field gradients, 2 runs (12 atoms): 18 s (288 k-points) and 27 s (600 k-points) on 16 vCPUs (AMD EPYC).", "r²SCAN+rVV10 single point (12 atoms, 288 k-points): 22 s on 16 vCPUs (AMD EPYC).", "Together these used 18 vCPU-minutes."]}}